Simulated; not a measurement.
{"formula": "MgSiF6·6H2O", "space_group": "P2_1/c", "property": "spin–orbit splittings at the band edges", "method": {"name": "r²SCAN with spin–orbit coupling", "program": "dft", "known_error": "In our tests on 11 semiconductors with no atom heavier than tellurium, r²SCAN's split-off energies were typically 5% under the measured ones (in Carrier and Wei, arXiv:cond-mat/0403409), while its gaps are usually too narrow, and its spin splittings have had only one test against measurement (Sakano et al., arXiv:1205.3005)."}, "notes": ["The bands, and so the gap, were made self-consistent with spin–orbit coupling, with no atom moved.", "The crystal has an inversion, which with time reversal keeps every level twofold, so no band's spins are split.", "The remaining notes are on the crystal's structure and ground state.", "In a crystal of molecules, the gap in r²SCAN+rVV10 was typically 35 to 45% narrower than by G₀W₀ in our tests."], "caution": "The crystal's structure or ground state is in some doubt; see the notes after the results.", "values": {"r²SCAN_gap_without_the_coupling_eV": 6.63, "r²SCAN_gap_with_the_coupling_eV": 6.63, "valence_top_at": "Γ", "conduction_bottom_at": "Γ", "valence_spin_splitting_meV": 0, "valence_spin_splitting_coefficient_α_eV_Å": 0, "conduction_spin_splitting_meV": 0, "conduction_spin_splitting_coefficient_α_eV_Å": 0}, "structure": {"cell": {"a": 6.339, "b": 9.304, "c": 8.357, "beta": 98.83}, "sites": [["Mg", "2a", 0, 0, 0], ["H", "4e", 0.0476, 0.07, 0.3216], ["H", "4e", 0.1933, 0.5351, 0.2351], ["H", "4e", 0.251, 0.7376, 0.5282], ["H", "4e", 0.2419, 0.6781, 0.7018], ["H", "4e", 0.275, 0.2213, 0.0184], ["H", "4e", 0.3854, 0.1005, 0.1298], ["Si", "2d", 0.5, 0, 0.5], ["O", "4e", 0.0564, 0.5452, 0.2719], ["O", "4e", 0.1691, 0.6772, 0.5909], ["O", "4e", 0.2792, 0.1179, 0.0353], ["F", "4e", 0.2656, 0.0909, 0.4783], ["F", "4e", 0.3737, 0.6452, 0.9065], ["F", "4e", 0.452, 0.5633, 0.1811]], "relaxed_in": "r²SCAN+rVV10", "starting_structure": "a measured one from the Crystallography Open Database"}, "ground_state": {"method": "r²SCAN+rVV10", "program": "dft", "energy_above_hull_meV_per_atom": 3, "magnetic_order": "none"}, "notes_on_the_results": {"notes": ["Without the coupling, neither edge is a threefold level that lies clear of the other bands, so no split-off energy is given.", "The remaining notes are on the crystal's structure and ground state.", "Its volume ends 9% smaller and its cell's a ends 7% shorter than in the measured structure from which it began. The calculation leaves out thermal and zero-point expansion."]}, "run_times": {"this_property": ["r²SCAN single point, 2 runs (52 atoms): 11 s (80 k-points) and 13 s (24 k-points) on 16 vCPUs.", "r²SCAN single point with band energies, 2 runs (52 atoms, 24 k-points): 12 s (bands at 15 k-points) and 17 s (bands at 70 k-points) on 16 vCPUs (Intel Xeon).", "r²SCAN+SOC single point with band energies (52 atoms, 24 k-points, with a search for the band edges over many further k-points): 27 s on 16 vCPUs (Intel Xeon).", "Together these used 21 vCPU-minutes."]}}